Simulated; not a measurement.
{"formula": "HfTi2NiPd3As4", "space_group": "Pm", "property": "orbital make-up of the electronic states", "method": {"name": "r²SCAN, with Löwdin's projections of the states", "program": "our DFT code", "known_error": "In our tests on 61 crystals, our DFT code and VASP agreed within 0.05 eV on a centre and 1 point on a share nine times in ten, but another choice of orbitals often changes a share by 10 to 60% of itself, and typically moves a centre by 0.1 eV, or by 0.3 for an early metal's d and 0.7 for a metal's p."}, "notes": ["Our DFT code projects the states on free atoms' orbitals, made orthogonal by Löwdin's method, and our own script averages over energy, so counts and shares are approximate.", "A shell's centre is the mean energy of the middle 80% of its filled states, over all its element's atoms, and its marks are the means around their 10% and 90% points. Its count includes its share of the bonds, so a formally empty shell has one too.", "Energies are from the Fermi level, and states are counted down to −12 eV, or −17 for Hf 5d, Ti 3d, As 4s and As 4p. A shell may have gaps between its marks, so its centre is a mean and needn't be a level. Weight in a distant band can pull a mark far out, and the centre too.", "Densities of states are of both spins, and are converged to about 5%, except beside narrow peaks and in dips. Those at the Fermi level are averaged over about 0.1 eV, so beside a steep edge they take in its tail.", "The rest of the states lies in shells that aren't named, such as most elements' outer s, or in no orbital, as between the atoms. Most metals' empty p shells aren't projected on, so their neighbours' counts and shares take in part of that weight.", "These states are calculated without spin–orbit coupling, which would split Hf 5d."], "structure": {"cell": {"a": 6.404, "b": 3.773, "c": 7.554, "beta": 92.29}, "sites": [["Hf", "1a", 0, 0, 0], ["Ti", "1a", 0.4986, 0, 0.1255], ["Ti", "1b", 0.9193, 0.5, 0.628], ["Ni", "1b", 0.3053, 0.5, 0.875], ["Pd", "1a", 0.1006, 0, 0.381], ["Pd", "1a", 0.5955, 0, 0.7408], ["Pd", "1b", 0.8221, 0.5, 0.2529], ["As", "1a", 0.2025, 0, 0.698], ["As", "1a", 0.6811, 0, 0.4313], ["As", "1b", 0.2393, 0.5, 0.1867], ["As", "1b", 0.6953, 0.5, 0.936]], "relaxed_in": "r²SCAN", "starting_structure": "a calculated one from the Open Quantum Materials Database"}, "values": {"filled_shells": {"Hf 5d": {"electrons_per_atom": 3.2, "centre_eV": -3.26, "lower_mark_eV": null, "upper_mark_eV": -0.7}, "Ti 3d": {"electrons_per_atom": 2.9, "centre_eV": -2.22, "lower_mark_eV": -6.0, "upper_mark_eV": -0.5}, "Ni 3d": {"electrons_per_atom": 8.9, "centre_eV": -2.11, "lower_mark_eV": -3.8, "upper_mark_eV": -0.9}, "Pd 4d": {"electrons_per_atom": 9.2, "centre_eV": -3.75, "lower_mark_eV": -5.7, "upper_mark_eV": -1.7}, "As 4s": {"electrons_per_atom": 1.6, "centre_eV": -12.11, "lower_mark_eV": -13.0, "upper_mark_eV": -7.4}, "As 4p": {"electrons_per_atom": 3.8, "centre_eV": -4.24, "lower_mark_eV": -6.5, "upper_mark_eV": -1.2}}, "states_at_the_fermi_level_per_eV_per_atom": 0.13, "mean_states_per_eV_per_atom_in_ranges_from_the_fermi_level": {"−1.5 to 0 eV": 0.62, "−0.3 to 0 eV": 0.17, "0 to 0.3 eV": 0.37, "0 to 1.5 eV": 0.72}, "shares_at_the_fermi_level_percent": {"Ti 3d": 44, "As 4p": 17, "Pd 4d": 14, "Hf 5d": 11, "Ni 3d": 8, "As 4s": 1, "the rest": 5}, "states_at_the_fermi_level_per_eV_per_atom_of_its_element": {"Hf 5d": 0.17, "Ti 3d": 0.32, "Ni 3d": 0.12, "Pd 4d": 0.07, "As 4s": 0.003, "As 4p": 0.062}}, "ground_state": {"method": "r²SCAN", "program": "our DFT code", "energy_above_hull_meV_per_atom": 38, "magnetic_order": "none"}, "notes_on_the_results": {"notes": ["Part of Hf 5d lies far down, among the s bands, which pull its lower mark down to −8.6 eV, so that isn't given as a value.", "Within 1.5 eV of the Fermi level the density of states, per eV and atom and averaged over about 0.1 eV, is highest (1.05) at +1.30 eV. Within 1.5 eV of the Fermi level it is lowest (0.13) at −0.05 eV."]}, "run_times": {"this_property": ["Our DFT code, r²SCAN single point with density of states (11 atoms, 300 k-points, 1,683-point k-mesh for the density of states): 4.6 min on 16 vCPUs (Intel Xeon)."]}}